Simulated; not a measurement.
{"formula": "AgCuPtF6", "space_group": "P4_2nm", "property": "electric field gradients and quadrupole couplings", "method": {"name": "r²SCAN+U (U = 3 eV on Cu)", "program": "dft", "known_error": "In our tests on 74 crystals, none a known magnet or with a U, 83 quadrupole couplings lay typically 10% from the measured ones, but small ones can be far off, and in four salts with nearly degenerate d orbitals Fe's Mössbauer splittings were mostly 1.6 to 3 times too large."}, "notes": ["The gradients are for atoms at rest. Vzz is the tensor's principal value of largest size. A coupling is the size of eQVzz/h, for the isotope's tabulated quadrupole moment Q (Stone, IAEA, INDC(NDS)-0833, 2021). A site's number counts its element's sites in the structure's order.", "Spin–orbit coupling is left out, which can move the gradients at and beside Pt. In our tests it moved some heavy elements' by next to nothing, and Bi's in Bi₂Se₃ by over half.", "The remaining notes are on the crystal's structure and ground state.", "r²SCAN+U puts Cu's and Ag's filled d levels too high, so such a compound's gap is typically 1 to 2 eV too narrow, and can close."], "caution": "Some of these results are doubtful; see the notes after them.", "values": {"sites": {"Ag": {"Vzz_1e21_V_per_m2": 1.4, "asymmetry": 0.98}, "Cu": {"Vzz_1e21_V_per_m2": 0.67, "asymmetry": 0.5, "Vzz_axis": "along c", "isotope": "63Cu", "quadrupole_coupling_size_MHz": 3.59, "highest_NQR_line_MHz": 1.87}, "Pt": {"Vzz_1e21_V_per_m2": null}, "F1": {"Vzz_1e21_V_per_m2": 19.8, "asymmetry": 0.35}, "F2": {"Vzz_1e21_V_per_m2": 20.4, "asymmetry": 0.34}, "F3": {"Vzz_1e21_V_per_m2": 21.2, "asymmetry": 0.28}}}, "structure": {"cell": {"a": 5.006, "c": 10.127}, "sites": [["Ag", "2a", 0, 0, 0], ["Cu", "2a", 0, 0, 0.3253], ["Pt", "2a", 0, 0, 0.6661], ["F", "4c", 0.176, 0.176, 0.5154], ["F", "4c", 0.1971, 0.1971, 0.8052], ["F", "4c", 0.2215, 0.2215, 0.1752]], "relaxed_in": "r²SCAN+U (U = 3 eV on Cu)", "starting_structure": "a calculated one from the Alexandria database"}, "ground_state": {"method": "r²SCAN+U", "program": "dft", "energy_above_hull_meV_per_atom": 121, "magnetic_order": "none"}, "notes_on_the_results": {"notes": ["In 10²¹ V/m², Vzz comes out as +3.07 (asymmetry 0.65) at Pt. That isn't given as a value, since it's what is left of large parts that cancel, on which our codes have disagreed.", "By Löwdin's projections, Cu's d orbitals hold 9.82 electrons, and dxy + dx²−y² − (dxz + dyz)/2 − dz² is +0.01, with z along the axis of Vzz. These counts move charge from anions to cations, so they compare only between sites with like neighbours, and to about 0.03 electron. A positive imbalance makes Vzz more positive, but uneven p orbitals, which aren't counted, often outweigh it.", "Where the asymmetry is near 1, Vzz's sign and axis say little."]}, "run_times": {"this_property": ["r²SCAN+U single point with electric field gradients (18 atoms, 144 k-points): 35 s on 4 vCPUs (AMD EPYC).", "r²SCAN+U single point (18 atoms, 144 k-points): 42 s on 4 vCPUs (AMD EPYC).", "Together these used 5.1 vCPU-minutes."]}}